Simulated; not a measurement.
{"formula": "LaAl3O6", "space_group": "C2/c", "property": "lattice thermal conductivity", "of": {"temperature_K": 600}, "method": {"name": "the phonons' Boltzmann equation by relaxation times, with three-phonon and isotope scattering, and wave-like tunnelling between branches, on forces from r²SCAN", "program": "The DFT code and phono3py 4.13, with our own scripts for the force constants", "known_error": "In our tests near 300 K, some in PBEsol, crystals that were too anharmonic for this method or had imaginary modes came out at 0.3 to 4 times the measured value."}, "notes": ["The crystal is taken as perfectly ordered, and any mixing of its elements on one kind of site, as in a solid solution, would usually lower the conductivity, and greatly if their masses differ widely.", "An element's sites are numbered in the order in which the structure lists them.", "Wavevectors q are in the reciprocal axes of the conventional cell.", "The remaining notes are on the crystal's structure and ground state.", "The gap in r²SCAN is typically 20 to 30% too narrow, by our tests."], "caution": "Some of these results are doubtful; see the notes after them.", "structure": {"cell": {"a": 10.785, "b": 8.888, "c": 6.23, "beta": 119.04}, "sites": [["La", "4e", 0, 0.1851, 0.25], ["Al", "4e", 0, 0.8084, 0.25], ["Al", "8f", 0.2042, 0.4411, 0.1754], ["O", "8f", 0.103, 0.2841, 0.0214], ["O", "8f", 0.1097, 0.0804, 0.6807], ["O", "8f", 0.1725, 0.4291, 0.4356]], "relaxed_in": "r²SCAN", "starting_structure": "a calculated one from the Alexandria database"}, "values": {"conductivity_W_per_m_K": null}, "ground_state": {"method": "r²SCAN", "program": "dft", "energy_above_hull_meV_per_atom": 103, "magnetic_order": "none"}, "notes_on_the_results": {"notes": ["The conductivity isn't settled, since the fitted force constants give imaginary phonons, among them a long sound wave of 7i cm⁻¹ at q = (0, 1/6, 0) (in the Brillouin zone of C2/c), with 59% of its kinetic energy on La, 26% on O (10% on O3) and 15% on Al (10% on Al2), which may be the fit's error or a real instability.", "With the imaginary modes simply left out, phono3py gives 2.3 W/(m K) at 600 K, as a mean over directions, with principal values from 1.4 to 3.2. That is by relaxation times and tunnelling, and without four-phonon scattering. It may be far off, and counts as no value. In our test in DFT, five real crystals with modes of up to 110i cm⁻¹ came out at 0.3 to 1.9 times their measured conductivities.", "Its harmonic spectrum, by frozen waves, leaves it unsettled whether any mode is imaginary. The lowest came out at 6i cm⁻¹ at q = (0, 1/4, 0)."]}, "run_times": {"this_property": ["Drawing of randomly displaced supercells: 3 s on 4 vCPUs (AMD EPYC).", "r²SCAN single point, 58 runs: from 7 s (100 atoms, 2 k-points) to 24 s (100 atoms, 2×2×2 k-mesh) on 16 vCPUs (AMD EPYC), summing to 13 min.", "r²SCAN single point, 16 runs: from 13 s (60 atoms, 4 k-points) to 27 s (80 atoms, 2 k-points) on 4 vCPUs (AMD EPYC), summing to 5.8 min.", "r²SCAN DFPT permittivity and Born charges with their ground state (20 atoms, 36 k-points, further k-points of its own for the field's response): 31 s on 16 vCPUs (AMD EPYC).", "phono3py, harmonic phonons, after a fit of force constants to given forces (20 atoms, 350 q-points): 1.7 min on 16 vCPUs (Intel Xeon).", "phono3py, phonon Boltzmann transport by relaxation times with three-phonon scattering, after a fit of force constants to given forces (20 atoms, 350 q-points): 3.8 min on 16 vCPUs (Intel Xeon).", "Together these used 5.3 vCPU-hours."]}}